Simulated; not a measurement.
{"conductor": "TiSi2 (C54)", "space_group": "Fddd (70)", "shape": "a free-standing (001) film", "atoms_in_the_bare_cut's_repeat": "Ti5Si10", "cover_on_the_upper_face": "Cl", "nominal_thickness_nm_at_r²SCAN's_lattice": 1.07, "series": ["The (001) films of TiSi2 (C54), with Cl on the upper face", "Covers on the 1.07 nm (001) film of TiSi2 (C54)"], "about": "The ballistic conductance counts the channels that are open along the current, with the atoms at rest. It's the most that this perfect periodic structure could pass, with ideal contacts, and isn't a resistivity: a real line conducts far less once it's longer than a mean free path, and roughness can scatter its surface's states most.", "method": "Plane-wave PAW DFT in VASP, in r²SCAN, PBEsol and RPBE, at 450 eV, with the datasets Si, Cl and Ti_pv, about 13 Å of vacuum and no dipole correction. The structure is r²SCAN's, and in PBEsol and RPBE it's scaled evenly to that method's own bulk volume, without being relaxed again. The self-consistent run, which gives the work function, has a Gaussian smearing of 0.06 eV, and k-points that span 60 Å or more. In its fixed potential we took the bands and their slopes at 240 k-points in r²SCAN. Our own script then continued each level linearly across its cell of that mesh, found the chemical potential at 300 K, and averaged the number of open channels over the electrons' energies. The bulk's values are calculated likewise, along the same direction. The nominal thickness is that of a layer that holds the conductor's atoms at the bulk's mean volume for an atom. The adsorption energy is over the bare film and half of a molecule of Cl2, at 0 K and with no zero-point energy, so a negative one binds. 1 fΩ m² is 10⁻¹⁵ Ω m², and one quantum is 77.5 µS.", "structure_found_by": "It's a flat cut through the crystal. It keeps r²SCAN's bulk lattice along its plane, in the shortest repeat. PBEsol relaxed all its atoms, both as cut and from a shaken start with no symmetry. The shaken one ended no lower, to within 6 meV, so r²SCAN then relaxed the other. Longer repeats and other packings weren't searched, so it needn't be the lowest form, and a real film might reconstruct or break up. One Cl atom in each repeat was then set on the upper face at 6 places in turn, and the whole film was shaken and relaxed in PBEsol. Those ended up to 0.00 eV apart, and r²SCAN relaxed the lowest, in any symmetry that it nearly had and that cost it no energy. Other coverages, other orders and starts beneath the face weren't tried. The cover has one atom in each repeat of the bare film, or 5.1 per nm². It's perfectly ordered, so it changes the bands but scatters nothing. Its atoms lie 4.8 Å apart, in rows that are 4.1 Å apart and run at 0° to [1-10] and 60° to [100]. r²SCAN's relaxation has 0.1 eV of smearing, and k-points that span 40 Å or more. With those it also tried a start with parallel moments and one with mixed signs. No moment of 0.1 μB stayed that lowers the cell by 3 meV, so the final runs start with no spin. The bare film, with which it's compared, is magnetic.", "tests": "Our sums gave free electrons' exact conductance within 1% in one, two and three dimensions, but they can miscount at a node or a small gap, usually upwards, unless the mesh there is very fine. Several metals' bulk conductances are within about 1% of those that a second code, our DFT code, gave by another method, and CoSi's and CuAl2's within 3%. A finer mesh moved most tested bulks' by at most about 1%. In seven films, of Cu, Ru, Mo, NiAl, MoP, CoSi and NbAs, a cutoff of 600 eV, 5 Å more vacuum, denser k-points or a finer mesh for the bands moved r²SCAN's conductance by at most 1.1%, its excess energy by 0.4% and its work function by 0.03 eV (0.7%). ", "lab_check": "The conductance hasn't been checked against measurements. The work functions missed our check, on 24 clean faces of ten elements, in films of 1.5 nm or more, against Derry, Kern and Worth's recommended values (as arXiv:1902.07811 quotes them). On average r²SCAN's were 0.28 eV (5.9%) off, PBEsol's 0.20 eV (4.2%) and RPBE's 0.41 eV (8.7%), mostly too low, where our mark was 5%. Their changes between faces were 38 to 43% off, against a mark of 35%, though about 89% had the right sign.", "doubts": ["Some of these results are doubtful; see the notes after them."], "results": {"r²SCAN": {"ballistic_conductance_along": {"[1-10]": {"in_quanta_of_2e2_over_h_per_nm_of_width": 4.36, "per_area_of_the_cross_section_per_fOhm_m2": 0.317, "the_bulk's_per_fOhm_m2": 0.622, "over_the_bulk's": 0.51, "over_the_bare_film's": 0.91, "quanta_with_the_chemical_potential_shifted_by_eV": {"-0.2": 5.74, "-0.1": 4.81, "+0.1": 4.66, "+0.2": 5.58}, "conductivity_over_the_bulk's_if_all_states_had_one_lifetime": 0.339}, "[100]": {"in_quanta_of_2e2_over_h_per_nm_of_width": 5.25, "per_area_of_the_cross_section_per_fOhm_m2": 0.382, "the_bulk's_per_fOhm_m2": 0.669, "over_the_bulk's": 0.57, "over_the_bare_film's": 0.888, "quanta_with_the_chemical_potential_shifted_by_eV": {"-0.2": 6.8, "-0.1": 5.89, "+0.1": 5.54, "+0.2": 6.5}, "conductivity_over_the_bulk's_if_all_states_had_one_lifetime": 0.386}}, "density_of_states_at_the_chemical_potential_per_eV_and_atom_of_the_conductor": 0.298, "the_bulk's_density_of_states": 0.356, "mean_of_the_two_faces'_work_functions_eV": 4.65, "adsorption_energy_eV_per_atom": -2.75}, "PBEsol": {"lengths_scaled_by": 0.9958, "ballistic_conductance_along": {"[1-10]": {"in_quanta_of_2e2_over_h_per_nm_of_width": 4.39, "per_area_of_the_cross_section_per_fOhm_m2": 0.32, "the_bulk's_per_fOhm_m2": 0.624, "over_the_bulk's": 0.513, "over_the_bare_film's": 0.906, "quanta_with_the_chemical_potential_shifted_by_eV": {"-0.2": 5.98, "-0.1": 4.9, "+0.1": 4.73, "+0.2": 5.73}, "conductivity_over_the_bulk's_if_all_states_had_one_lifetime": 0.336}, "[100]": {"in_quanta_of_2e2_over_h_per_nm_of_width": 5.27, "per_area_of_the_cross_section_per_fOhm_m2": 0.385, "the_bulk's_per_fOhm_m2": 0.672, "over_the_bulk's": 0.572, "over_the_bare_film's": 0.804, "quanta_with_the_chemical_potential_shifted_by_eV": {"-0.2": 6.91, "-0.1": 6.02, "+0.1": 5.58, "+0.2": 6.6}, "conductivity_over_the_bulk's_if_all_states_had_one_lifetime": 0.379}}, "density_of_states_at_the_chemical_potential_per_eV_and_atom_of_the_conductor": 0.324, "the_bulk's_density_of_states": 0.38, "mean_of_the_two_faces'_work_functions_eV": 4.62, "adsorption_energy_eV_per_atom": -2.58}, "RPBE": {"lengths_scaled_by": 1.0101, "ballistic_conductance_along": {"[1-10]": {"in_quanta_of_2e2_over_h_per_nm_of_width": 4.53, "per_area_of_the_cross_section_per_fOhm_m2": 0.326, "the_bulk's_per_fOhm_m2": 0.613, "over_the_bulk's": 0.532, "over_the_bare_film's": 0.951, "quanta_with_the_chemical_potential_shifted_by_eV": {"-0.2": 6.18, "-0.1": 5.1, "+0.1": 5.07, "+0.2": 6.05}, "conductivity_over_the_bulk's_if_all_states_had_one_lifetime": 0.347}, "[100]": {"in_quanta_of_2e2_over_h_per_nm_of_width": 5.39, "per_area_of_the_cross_section_per_fOhm_m2": 0.388, "the_bulk's_per_fOhm_m2": 0.661, "over_the_bulk's": 0.586, "over_the_bare_film's": 0.836, "quanta_with_the_chemical_potential_shifted_by_eV": {"-0.2": 6.82, "-0.1": 6.16, "+0.1": 5.84, "+0.2": 6.91}, "conductivity_over_the_bulk's_if_all_states_had_one_lifetime": 0.389}}, "density_of_states_at_the_chemical_potential_per_eV_and_atom_of_the_conductor": 0.351, "the_bulk's_density_of_states": 0.397, "mean_of_the_two_faces'_work_functions_eV": 4.54, "adsorption_energy_eV_per_atom": -2.36}}, "agreement_on_the_conductance_per_area": {"[1-10]": {"range_across_methods_as_percent_of_their_mean": 3, "it_is": "below the bulk's in every method"}, "[100]": {"range_across_methods_as_percent_of_their_mean": 2, "it_is": "below the bulk's in every method"}}, "inside_the_film": {"about": "In r²SCAN. The shares of the conductance along [1-10] weigh each state by its projections on the atoms' spheres, which favour d orbitals.", "layers": 5, "spacings_of_the_top_layers_in_the_bulk_and_here_A": [[2.131, 2.146], [2.131, 2.142], [2.131, 2.144]], "the_cover": {"atoms_per_nm2": 5.1, "height_over_the_conductor's_highest_atom_A": 2.24, "bonds_within_1.25_times_its_shortest_A": {"Ti": [2.24]}, "percent_of_the_conductance": 1.8}, "percent_of_the_conductance_by_layer_from_the_top": [["TiSi2", 17.9], ["TiSi2", 17.8], ["TiSi2", 17.7], ["TiSi2", 15.2], ["TiSi2", 29.5]]}, "structure_in_r²SCAN": {"repeat_A": [[4.7607, 0.0, 0.0], [-2.3597, 4.1347, 0.0]], "currents'_directions": {"[1-10]": [1.0, 0.0, 0.0], "[100]": [0.502, 0.865, 0.0]}, "atoms_A": [["Si", 5.962, -4.841, 7.418], ["Si", 3.647, -3.657, 7.418], ["Ti", 3.604, -6.317, 7.385], ["Si", 6.038, -3.577, 9.545], ["Si", 3.571, -4.921, 9.545], ["Ti", 5.985, -6.317, 9.514], ["Si", 2.4, -2.841, 11.675], ["Si", 7.209, -5.657, 11.675], ["Ti", 4.805, -4.249, 11.685], ["Si", 4.79, -5.648, 13.816], ["Si", 4.82, -2.85, 13.816], ["Ti", 2.424, -4.249, 13.829], ["Si", 5.861, -4.99, 15.886], ["Si", 3.748, -3.509, 15.886], ["Ti", 3.604, -6.317, 16.127], ["Cl", -1.115, 1.953, 18.369]]}, "notes_on_the_results": {"doubts": ["Of the bare film. It has moments in r²SCAN, unlike the bulk in these runs. r²SCAN tends to overestimate a metal's moments, so they may be too large or spurious.", "Of the bare film. The methods differ by over half on the largest moment, which is part of their spread."]}, "run_times": ["r²SCAN relaxation of a bulk crystal, in VASP, 2 runs (6 atoms): 101 to 345 s each on 16 vCPUs (AMD EPYC).", "r²SCAN bands of a bulk crystal, in VASP (6 atoms): 865 s on 32 vCPUs (AMD EPYC).", "PBEsol relaxation of a bulk crystal, in VASP, 2 runs (6 atoms): 52 to 232 s each on 16 vCPUs (AMD EPYC).", "PBEsol bands of a bulk crystal, in VASP (6 atoms): 338 s on 32 vCPUs (Intel Xeon).", "RPBE relaxation of a bulk crystal, in VASP, 2 runs (6 atoms): 48 to 154 s each on 16 vCPUs (AMD EPYC).", "RPBE bands of a bulk crystal, in VASP (6 atoms): 447 s on 32 vCPUs (AMD EPYC).", "PBEsol relaxation of a film, in VASP, 9 runs (15 to 16 atoms): 264 to 2,368 s each on 16 vCPUs (AMD EPYC, Intel Xeon).", "r²SCAN relaxation of a film, in VASP, 3 runs (15 to 16 atoms): 925 to 2,963 s each on 16 vCPUs (AMD EPYC, Intel Xeon).", "r²SCAN single point of a film, in VASP, 6 runs (15 to 16 atoms): 819 to 4,381 s each on 16 vCPUs (AMD EPYC, Intel Xeon).", "r²SCAN bands of a film, in VASP, 2 runs (15 to 16 atoms): 5,827 to 6,911 s each on 16 vCPUs (AMD EPYC, Intel Xeon).", "r²SCAN single point of a bulk crystal, in VASP (6 atoms): 268 s on 16 vCPUs (Intel Xeon).", "PBEsol bands of a film, in VASP, 2 runs (15 to 16 atoms): 1,302 to 1,401 s each on 16 vCPUs (AMD EPYC).", "PBEsol single point of a film, in VASP, 2 runs (15 atoms): 528 to 700 s each on 16 vCPUs (AMD EPYC).", "PBEsol single point of a bulk crystal, in VASP (6 atoms): 182 s on 16 vCPUs (AMD EPYC).", "RPBE bands of a film, in VASP, 2 runs (15 to 16 atoms): 1,480 to 2,547 s each on 16 vCPUs (AMD EPYC, Intel Xeon).", "RPBE single point of a film, in VASP, 2 runs (15 atoms): 626 to 924 s each on 16 vCPUs (AMD EPYC).", "RPBE single point of a bulk crystal, in VASP (6 atoms): 209 s on 16 vCPUs (AMD EPYC).", "PBEsol relaxation of a film, in VASP, which ended unfinished, 4 runs (16 atoms): 2,477 to 3,837 s each on 16 vCPUs (AMD EPYC, Intel Xeon).", "r²SCAN relaxation of a molecule, in VASP, 2 runs (2 atoms): 20 to 36 s each on 16 vCPUs (Intel Xeon).", "r²SCAN single point of a molecule, in VASP (2 atoms): 18 s on 16 vCPUs (AMD EPYC).", "PBEsol relaxation of a molecule, in VASP, 2 runs (2 atoms): 10 to 11 s each on 16 vCPUs (Intel Xeon).", "PBEsol single point of a molecule, in VASP (2 atoms): 6 s on 16 vCPUs (Intel Xeon).", "RPBE relaxation of a molecule, in VASP, 2 runs (2 atoms): 8 to 14 s each on 16 vCPUs (AMD EPYC).", "RPBE single point of a molecule, in VASP (2 atoms): 9 s on 16 vCPUs (AMD EPYC)."]}